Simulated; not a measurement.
{"formula": "Sc4AsTe4", "space_group": "C2/m", "property": "relaxed structure and formation energy", "method": {"name": "r²SCAN+rVV10", "program": "dft", "known_error": "On compounds with a large volume per atom in our tests, it missed measured formation enthalpies by 0.06 eV per atom and volumes by 1.7% on average. Its competing phases and elements may have used any of our builds. Put on one zero, their energies agreed within 0.13 meV per atom in nine of ten, but about one magnetic run in fifty ended in another state."}, "notes": ["A learned potential took the relaxation's first steps, and DFT finished it. No distortion of lower symmetry was looked for, except any that an order of spins or orbitals brings, so the crystal may be unstable against one.", "The values with spin–orbit coupling rest on a further run, with no atom moved. All the others leave it out.", "The hull is built from a list of measured and predicted phases of these elements, in the same method. Most of those were relaxed by a learned potential and then loosely by DFT, which in a few left the potential's cell as it was.", "In our tests the cohesive energies of 22 transition metals missed by 0.4 eV per atom on average, and a compound carries its elements' errors in proportion.", "The states at the Fermi level are averaged over about 0.1 eV.", "A label such as Sc1 counts that element's sites, in the structure's order.", "The formation energy is relative to hcp Sc (ferromagnetic in r²SCAN+rVV10, unlike the real metal; the moments lower that metal by about 40 meV per Sc atom), grey As and trigonal Te.", "Our list of phases has no other structure of this formula, so none was compared."], "structure": {"cell": {"a": 13.505, "b": 4.038, "c": 9.969, "beta": 120.14}, "sites": [["Sc", "4i", 0.1919, 0, 0.2908], ["Sc", "4i", 0.4101, 0, 0.0918], ["As", "2a", 0, 0, 0], ["Te", "4i", 0.1945, 0, 0.7977], ["Te", "4i", 0.4009, 0, 0.5962]], "relaxed_in": "r²SCAN+rVV10", "before_relaxation": {"source": "a guess, made by putting other elements into another crystal's structure, and relaxing or resizing it with learned potentials", "space_group": "C2/m", "cell": {"a": 13.591, "b": 4.071, "c": 10.021, "beta": 120.17}, "sites": [["Sc", "4i", 0.1914, 0, 0.2881], ["Sc", "4i", 0.4111, 0, 0.0915], ["As", "2a", 0, 0, 0], ["Te", "4i", 0.1947, 0, 0.7985], ["Te", "4i", 0.3991, 0, 0.5978]]}}, "values": {"formation_energy_eV_per_atom": -1.487, "energy_above_hull_meV_per_atom": 11, "cohesive_energy_eV_per_atom": 4.81, "band_gap_eV": 0.0, "states_at_fermi_level_per_eV_per_atom": 0.3, "unenhanced_sommerfeld_coefficient_mJ_per_K2_per_mol_of_atoms": 0.71, "density_g_per_cm3": 5.41, "volume_Å3_per_atom": 26.12, "magnetic_order": "none", "formation_energy_with_spin_orbit_eV_per_atom": -1.48, "band_gap_with_spin_orbit_eV": 0.0, "states_at_fermi_level_with_spin_orbit_per_eV_per_atom": 0.3, "dimensions_of_bonding": 3, "is_polar": false, "nearest_neighbours_Å": {"Sc–As": 2.74, "Sc–Te": 2.87}, "neighbours": {"Sc1": "1 As at 2.75 Å and 5 Te (2 at 2.89 and 3 at 2.93 Å) [ScAsTe₅ octahedron, angles 86 to 93°]", "Sc2": "2 As at 2.74 Å and 4 Te (1 at 2.87, 1 at 2.92 and 2 at 2.98 Å) [ScAs₂Te₄ octahedron, angles 85 to 95°]", "As": "6 Sc (4 at 2.74 and 2 at 2.75 Å)", "Te1": "5 Sc (1 at 2.92, 2 at 2.93 and 2 at 2.98 Å)", "Te2": "4 Sc (1 at 2.87, 2 at 2.89 and 1 at 2.93 Å)"}, "shortest_distances_of_other_pairs_Å": {"Sc–Sc": 3.7}, "lowest_mixture_of_other_formulas": [{"formula": "Sc3Te4", "space_group": "Pbam", "share_of_atoms": 0.389, "formation_energy_eV_per_atom": -1.455, "structure_is_by_analogy": true}, {"formula": "Sc3As2Te", "space_group": "P6_3/mmc", "share_of_atoms": 0.333, "formation_energy_eV_per_atom": -1.596, "structure_is_by_analogy": true}, {"formula": "Sc2Te3", "space_group": "Fddd", "share_of_atoms": 0.278, "formation_energy_eV_per_atom": -1.442, "structure_is_from": "the Materials Project"}], "energy_above_that_mixture_meV_per_atom": 11}, "notes_on_the_results": {"notes": ["Through its 1 As and 5 Te, Sc1 shares edges with 9 Sc, and corners with 4 Sc (Sc–As/Te–Sc 174 to 180°). Through its 2 As and 4 Te, Sc2 shares edges with 10 Sc, and corners with 5 Sc (Sc–As/Te–Sc 174 to 180°).", "The relaxed crystal is itself among the listed phases, one built by analogy with a form of Sc₄SbTe₄.", "No lower state came from starting with parallel spins."]}, "run_times": {"relaxation_and_ground_state": ["The learned potential PET-MAD, first guess at the structure, which DFT may not use (9 atoms): 16 s on 4 vCPUs (AMD EPYC).", "r²SCAN+rVV10 single point, 2 runs (9 atoms): 12 s (144 k-points, light settings) and 19 s (48 k-points, spin-polarised) on 4 vCPUs (AMD EPYC).", "r²SCAN+rVV10 single point, 3 runs (9 atoms): from 7 s (144 k-points, spin-polarised, light settings) to 10 s (400 k-points) on 16 vCPUs (AMD EPYC), summing to 24 s.", "r²SCAN+rVV10 relaxation (9 atoms, 180 k-points, 5 steps): 11 s on 16 vCPUs (AMD EPYC).", "r²SCAN+rVV10 single point with band energies (9 atoms, 200 k-points, bands at 239 k-points): 13 s on 16 vCPUs (AMD EPYC).", "r²SCAN+rVV10 single point with density of states (9 atoms, 108 k-points, 864-point k-mesh for the density of states): 12 s on 16 vCPUs (AMD EPYC).", "r²SCAN+rVV10+SOC single point with density of states (9 atoms, 108 k-points, 864-point k-mesh for the density of states): 39 s on 16 vCPUs (AMD EPYC).", "Together these used 30 vCPU-minutes."]}}